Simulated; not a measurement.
{"formula": "NaLiCeSe3", "space_group": "P2_1/m", "property": "electric field gradients and quadrupole couplings", "method": {"name": "r²SCAN+rVV10", "program": "dft", "known_error": "In our tests on 74 crystals, 83 quadrupole couplings of various elements lay typically 10% from the measured ones, and within 25% four times in five, though small ones can be far off."}, "notes": ["The gradients are for atoms at rest. Vzz is the tensor's principal value of largest size. A coupling is the size of eQVzz/h, for the isotope's tabulated quadrupole moment Q (Stone, IAEA, INDC(NDS)-0833, 2021). A site's number counts its element's sites in the structure's order.", "Spin–orbit coupling is left out, which can move the gradients at and beside Ce. In our tests it moved some heavy elements' by next to nothing, and Bi's in Bi₂Se₃ by over half.", "The remaining notes are on the crystal's structure and ground state.", "r²SCAN leaves the 4f electron of trivalent Ce at the Fermi level, which can make an insulator a metal. A partly filled 4f shell has several states in r²SCAN, and a calculation can end in one that is up to 0.1 eV per atom above the lowest."], "caution": "The crystal's structure or ground state is in some doubt; see the notes after the results.", "structure": {"cell": {"a": 7.125, "b": 4.2, "c": 9.754, "beta": 90.85}, "sites": [["Na", "2e", 0.084, 0.25, 0.1764], ["Li", "2e", 0.7826, 0.25, 0.4853], ["Ce", "2e", 0.4078, 0.25, 0.8108], ["Se", "2e", 0.0854, 0.25, 0.6583], ["Se", "2e", 0.4318, 0.25, 0.3394], ["Se", "2e", 0.7282, 0.25, 0.0067]], "relaxed_in": "r²SCAN+rVV10", "starting_structure": "a calculated one from the Alexandria database"}, "values": {"sites": {"Na": {"Vzz_1e21_V_per_m2": 0.176, "asymmetry": 0.51, "Vzz_axis": "at 53° to its shortest bond (to Se)", "isotope": "23Na", "quadrupole_coupling_size_MHz": 0.443, "highest_NQR_line_MHz": 0.231}, "Li": {"Vzz_1e21_V_per_m2": 0.041, "asymmetry": 0.02, "isotope": "7Li", "quadrupole_coupling_size_MHz": 0.04, "highest_NQR_line_MHz": 0.02}, "Ce": {"Vzz_1e21_V_per_m2": 5.32, "asymmetry": 0.03}, "Se1": {"Vzz_1e21_V_per_m2": -2.8, "asymmetry": 0.46}, "Se2": {"Vzz_1e21_V_per_m2": 1.35, "asymmetry": 0.76}, "Se3": {"Vzz_1e21_V_per_m2": 0.53, "asymmetry": 0.15}}}, "ground_state": {"method": "r²SCAN+rVV10", "program": "dft", "energy_above_hull_meV_per_atom": 47, "magnetic_order": "none"}, "notes_on_the_results": {"notes": ["The remaining notes are on the crystal's structure and ground state.", "The crystal's relaxation moved far from the starting structure.", "At its size, the gap in r²SCAN+rVV10 is typically 20 to 40% too narrow, by our tests, and can be under half the real one.", "Its Ce comes out tetravalent, with no moment, which is doubtful in a compound without N, O, F or Cl: in our tests Ce was trivalent in all 30 such compounds that had a gap and a measured structure, though most of their formulas ask for that. So the real crystal, if it exists, may have moments on Ce, and then a narrower gap or none, whatever the method's usual error."]}, "run_times": {"this_property": ["r²SCAN+rVV10 single point with electric field gradients (12 atoms, 144 k-points): 28 s on 16 vCPUs (Intel Xeon)."]}}